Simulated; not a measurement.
{"formula": "Cs3LaAc2Te6", "space_group": "C2/m", "property": "electric field gradients and quadrupole couplings", "method": {"name": "r²SCAN+rVV10", "program": "dft", "known_error": "In our tests on 74 crystals, 83 quadrupole couplings of various elements lay typically 10% from the measured ones, and within 25% four times in five, though small ones can be far off."}, "notes": ["The gradients are for atoms at rest. Vzz is the tensor's principal value of largest size. A coupling is the size of eQVzz/h, for the isotope's tabulated quadrupole moment Q (Stone, IAEA, INDC(NDS)-0833, 2021). A site's number counts its element's sites in the structure's order.", "Spin–orbit coupling is left out, which can move the gradients at and beside Te. In our tests it moved some heavy elements' by next to nothing, and Bi's in Bi₂Se₃ by over half.", "We haven't compared a gradient at Ac with measurement, so the known error doesn't cover it.", "The remaining notes are on the crystal's structure and ground state.", "The gap in r²SCAN+rVV10 is typically 20 to 30% too narrow, by our tests.", "With spin–orbit coupling a gap in r²SCAN+rVV10 is usually too narrow, so it needn't be nearer the real one than the gap without."], "values": {"sites": {"Cs1": {"Vzz_1e21_V_per_m2": -7.1, "asymmetry": 0.0, "isotope": "133Cs", "quadrupole_coupling_size_MHz": 0.589, "highest_NQR_line_MHz": 0.126}, "Cs2": {"Vzz_1e21_V_per_m2": -7.03, "asymmetry": 0.01, "isotope": "133Cs", "quadrupole_coupling_size_MHz": 0.583, "highest_NQR_line_MHz": 0.125}, "La": {"Vzz_1e21_V_per_m2": 1.69, "asymmetry": 0.09, "Vzz_axis": "at 55° to its shortest bond (to Te)", "isotope": "139La", "quadrupole_coupling_size_MHz": 8.41, "highest_NQR_line_MHz": 1.8}, "Ac": {"Vzz_1e21_V_per_m2": 5.95, "asymmetry": 0.03}, "Te1": {"Vzz_1e21_V_per_m2": 0.97, "asymmetry": 0.1}, "Te2": {"Vzz_1e21_V_per_m2": 0.91, "asymmetry": 0.08}}}, "structure": {"cell": {"a": 8.352, "b": 14.466, "c": 9.3, "beta": 107.42}, "sites": [["Cs", "2a", 0, 0, 0], ["Cs", "4g", 0, 0.3314, 0], ["La", "2d", 0, 0.5, 0.5], ["Ac", "4h", 0, 0.1664, 0.5], ["Te", "4i", 0.2418, 0, 0.7034], ["Te", "8j", 0.2305, 0.3369, 0.7025]], "relaxed_in": "r²SCAN+rVV10", "starting_structure": "a calculated one from the Alexandria database"}, "ground_state": {"method": "r²SCAN+rVV10", "program": "dft", "energy_above_hull_meV_per_atom": 1, "magnetic_order": "none"}, "run_times": {"this_property": ["r²SCAN+rVV10 single point with electric field gradients (12 atoms, 84 k-points): 24 s on 16 vCPUs (Intel Xeon)."]}}